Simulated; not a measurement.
{"formula": "CsUO3Cl", "space_group": "P2_1/m", "property": "quasiparticle band gap", "method": {"name": "G₀W₀ from r²SCAN with the DFT code's correction for the incomplete basis, without phonons or spin–orbit coupling, but for the values that name the coupling", "program": "The DFT code, with the basis correction from", "known_error": "In our tests on 2 compounds of Ce, G₀W₀ from r²SCAN with the basis correction and the self-energy's diagonal alone was 0.5 eV (382%) wider than the one measured band gap, of 0.13 eV. It lay 0.07 eV below one measured optical gap (2%), which an exciton can lower. Spin–orbit coupling was included in those tests. No compound of uranium was in those tests."}, "notes": ["For the gap with spin–orbit coupling, each band edge is moved as the coupling moves it in r²SCAN.", "Excitons absorb light below this gap: by some tens of meV in a covalent semiconductor, by up to several tenths of an eV in an oxide, and by 1 to 4 eV where molecular ions or separate groups, such as NO₂⁻ or VO₄³⁻, hold them.", "Coordinates of k are in the reciprocal axes of the conventional cell."], "structure": {"cell": {"a": 7.835, "b": 4.138, "c": 8.89, "beta": 105.58}, "sites": [["Cs", "2e", 0.148, 0.25, 0.2527], ["U", "2e", 0.3815, 0.25, 0.8309], ["O", "2e", 0.175, 0.25, 0.8894], ["O", "2e", 0.5529, 0.25, 0.0815], ["O", "2e", 0.5742, 0.25, 0.7548], ["Cl", "2e", 0.7796, 0.25, 0.4082]], "relaxed_in": "r²SCAN", "starting_structure": "a measured one from the Crystallography Open Database"}, "values": {"band_gap_eV": 4.06, "gap_type": "direct, or nearly so", "valence_top_at": "zone-boundary point k = (0, 0, 0.5)", "conduction_bottom_at": "zone-boundary point k = (0, 0, 0.5)", "least_direct_gap_eV": 4.06, "numerical_error_eV": 0.26, "quasiparticle_weight_at_valence_top": 0.73, "quasiparticle_weight_at_conduction_bottom": 0.69, "gap_between_the_same_states_in_r²SCAN_eV": 2.1, "gap_between_the_same_states_with_bare_exchange_eV": 16.3, "band_gap_with_spin_orbit_eV": 3.61, "valence_top_with_spin_orbit_at": "Γ", "conduction_bottom_with_spin_orbit_at": "Γ", "least_direct_gap_with_spin_orbit_eV": 3.61}, "ground_state": {"method": "r²SCAN", "program": "dft", "energy_above_hull_meV_per_atom": 0, "band_gap_eV": 2.1, "band_gap_with_spin_orbit_eV": 1.65, "magnetic_order": "none"}, "notes_on_the_results": {"notes": ["Other k-points, in another valley or along a flat band, lie so near an edge in energy that whether the gap is direct is too close to tell. Taken at face value, the valence band is about as high at Γ as at the zone-boundary point k = (0, 0, 0.5), and the conduction band is about as high at the zone-boundary point k = (0.5, 0, −0.5) as at the zone-boundary point k = (0, 0, 0.5).", "On 18 k-points, with the screening and the empty bands cut off at 100 eV, G₀W₀'s gap is an unconverged 4.32 eV between the final edge states. Extrapolating the mesh, from 12 and 18 points, changes that by −0.05 eV. The DFT code's own correction for the incomplete basis, taken from two further runs on that finer mesh, one without it and one with it and with the program's own choice of bands and screening cutoff, changes it by −0.21 eV. An edge lies between the mesh's points, where the correction is interpolated. The numerical error is about ±0.26 eV, mostly from the basis. The basis's share of that error isn't measured for this crystal, but is taken as 40% of the correction, and at least 0.25 eV.", "The compact f levels of uranium converge very slowly with the basis in GW, so where they form a band edge, the gap rests on the DFT code's correction for that basis, and may be off by a few tenths of an eV. Its accuracy isn't established for uranium, where the error may be larger.", "An empty f level of uranium may form the conduction bottom.", "As is usual, this G₀W₀ takes only the self-energy's diagonal, and linearises the quasiparticle equation. The weights Z are from the runs without the basis correction.", "The DFT code gives the quasiparticle levels and their correction for the basis, and our own scripts extrapolate them in k-points and interpolate them onto a denser mesh of k-points."]}, "run_times": {"this_property": ["G₀W₀@r²SCAN quasiparticle energies with their ground state (12 atoms, 12 k-points, 678 bands, 100 eV screening cutoff): 45 s on 4 vCPUs (AMD EPYC).", "G₀W₀@r²SCAN quasiparticle energies with their ground state (12 atoms, 18 k-points, 678 bands, 100 eV screening cutoff): 23 s on 16 vCPUs (AMD EPYC).", "r²SCAN single point with band energies (12 atoms, 36 k-points, bands at 9 k-points): 12 s on 4 vCPUs (AMD EPYC).", "G₀W₀@r²SCAN quasiparticle energies without the basis correction, with their ground state (12 atoms, 18 k-points, 678 bands, 100 eV screening cutoff): 44 s on 4 vCPUs (Intel Xeon).", "G₀W₀@r²SCAN quasiparticle energies with the basis correction, with their ground state (12 atoms, 18 k-points, 427 bands, 101 eV screening cutoff): 44 s on 4 vCPUs (Intel Xeon).", "r²SCAN+SOC single point with band energies (12 atoms, 36 k-points, with a search for the band edges over many further k-points): 10 s on 16 vCPUs (AMD EPYC).", "Together these used 18 vCPU-minutes."]}}